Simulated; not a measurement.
{"formula": "Na2US3", "space_group": "C2/m", "property": "band gap", "method": {"name": "HSE06, without phonons or spin–orbit coupling", "program": "dft", "known_error": "We have no test on such magnets, and in our tests on four magnetic dioxides of actinides HSE06 missed the measured gap by 0.3 eV on average."}, "notes": ["The least direct gap is taken within one spin.", "HSE06's band edges were sought on its k-mesh, at points where the ground state's bands lie at or near their edges, and where its own levels pointed to a narrower gap. So a place that symmetry doesn't fix is usually taken from those bands, and is only rough.", "HSE06 with spin–orbit coupling isn't set up here for magnets.", "Spin–orbit coupling, which is left out, splits a partly filled f shell, and may change this gap markedly.", "Coordinates of k are in the reciprocal axes of the conventional cell.", "The remaining notes are on the crystal's structure and ground state.", "A partly filled 5f shell has several states in r²SCAN, and a calculation can end in one that is up to 0.1 eV per atom above the lowest, with another gap and another ranking of the magnetic orders.", "The ground state's moments on uranium are the spins alone, without the orbital moments that spin–orbit coupling brings. The real moments on uranium, and their order, may be quite different, or they may vanish.", "r²SCAN puts the filled 5f levels of uranium too high and the empty ones too low, which can close a gap, and then makes its magnetic order unreliable.", "The ground state's two gaps alone don't show whether spin–orbit coupling has inverted the bands.", "r²SCAN can give a metal moments that are too large, or that the real one lacks, and can choose the wrong order."], "caution": "Some of these results are doubtful; see the notes after them.", "values": {"band_gap_eV": 2.39, "gap_type": "indirect, but nearly direct", "valence_top_at": "zone-boundary point k = (0, 0, 0.5)", "conduction_bottom_at": "near k = (0, 0.5, 0)", "least_direct_gap_eV": 2.41, "least_direct_gap_at": "zone-boundary point k = (0, 0, 0.5)", "band_gap_with_spin_orbit_eV": null}, "structure": {"cell": {"a": 6.991, "b": 12.101, "c": 6.979, "beta": 109.66}, "sites": [["Na", "2a", 0, 0, 0], ["Na", "2d", 0, 0.5, 0.5], ["Na", "4g", 0, 0.3401, 0], ["U", "4h", 0, 0.1673, 0.5], ["S", "4i", 0.2219, 0, 0.7308], ["S", "8j", 0.2449, 0.1779, 0.2708]], "relaxed_in": "r²SCAN", "starting_structure": "a calculated one from the Materials Project"}, "ground_state": {"method": "r²SCAN", "program": "dft", "energy_above_hull_meV_per_atom": 0, "band_gap_eV": 0.0, "band_gap_with_spin_orbit_eV": 0.1, "magnetic_order": "ferromagnetic", "kind_of_order_is_decided_in_this_method": false}, "notes_on_the_results": {"notes": ["Both edges belong to the majority spin.", "HSE06's state is the lower of two that were found with the d or f orbitals filled differently, by 50 meV per atom.", "The structure was relaxed as a metal's, since r²SCAN leaves it no gap.", "The remaining notes are on the crystal's structure and ground state.", "The magnetic order is undecided, since the lowest states are too close to rank with confidence.", "The ground state's bands, in r²SCAN, touch or overlap only slightly, and that functional can close a real gap."]}, "run_times": {"this_property": ["HSE06 single point with band energies (12 atoms, 4×4×4 k-mesh, bands at 7 k-points, spin-polarised): 5.8 min on 16 vCPUs (AMD EPYC).", "HSE06 single point with band energies (12 atoms, 4×4×4 k-mesh, bands at 7 k-points, spin-polarised): 9.9 min on 32 vCPUs (AMD EPYC).", "PBEsol+U single point, 3 runs (12 atoms, 12 k-points, spin-polarised): 6 to 38 s each on 4 vCPUs (AMD EPYC), summing to 56 s.", "PBEsol+U search for the lowest filling of the orbitals (12 atoms, 12 k-points, spin-polarised, light settings): 47 s on 4 vCPUs (AMD EPYC).", "Together these used 6.9 vCPU-hours."]}}